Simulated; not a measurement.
{"formula": "CdGaPS", "space_group": "R3m", "property": "point defect", "of": {"defect": "S vacancy"}, "method": {"name": "DD-RSH-CAM supercell at one k-point, with the atoms held where r²SCAN left them after a search in PBEsol, and corrected for its size", "program": "VASP 6.6.1, with our DFT code for the band gap and the permittivities, and pydefect 0.10.1 for the correction", "known_error": "Seven anion vacancies' levels were 0.2 eV from measured ones on average."}, "notes": ["Charges from +2 to −4 were calculated, in a supercell of 48 atoms whose images lie 10.6 Å apart. There, at one mean-value k-point, away from Γ, VASP relaxed 20 defect structures with PBEsol, and then, with r²SCAN, the best at each charge that the defect held. A relaxation stops, often at its first step in the second functional, once it is predicted to gain under 4 meV more in the first or 8 meV in the second, and that gain is counted. One that runs out of steps may have up to 50 meV left. The size correction (after Kumagai and Oba) uses a static permittivity of 10.5 to 10.6 by axis.", "The remaining notes are on the crystal's structure and ground state.", "The gap in r²SCAN is typically 20 to 30% too narrow, by our tests."], "values": {"host_band_gap_eV": 2.37, "stable_charges": [2, 0], "transition_levels": [{"charges": "+2/0", "above_valence_band_eV": 0.71, "below_conduction_band_eV": 1.66}]}, "structure": {"cell": {"a": 3.949, "c": 19.997}, "sites": [["Cd", "3a", 0, 0, 0], ["Ga", "3a", 0, 0, 0.4949], ["P", "3a", 0, 0, 0.1261], ["S", "3a", 0, 0, 0.6112]], "relaxed_in": "r²SCAN", "starting_structure": "a calculated one, made by putting other elements into a structure from the Materials Project or the Crystallography Open Database and relaxing it with the learned potential PET-OMat"}, "ground_state": {"method": "r²SCAN", "program": "our DFT code", "energy_above_hull_meV_per_atom": 39, "magnetic_order": "none"}, "notes_on_the_results": {"notes": ["VASP then ran DD-RSH-CAM on five of the defect's structures and on the perfect cell, with the atoms held. Those are the states that were stable in r²SCAN or might become so, and the hybrid hasn't tested any other charge. The valence-band top is the perfect cell's highest level, moved by r²SCAN's step from its k-point to the true top, and the gap of 2.4 eV is DD-RSH-CAM's by our DFT code. DD-RSH-CAM's share of exact exchange falls from 100% at short range to 13% at long range, which is the inverse of the crystal's electronic permittivity, and is half way between at 0.4 Å.", "As the Fermi level rises through the gap, the defect's charge goes from +2 to 0. (+2/0) lies 0.71 eV above the valence-band top and 1.66 eV below the conduction-band bottom. It takes more than one electron at once (negative U), and there the charge +1 lies 0.27 eV higher. No negative state was found to be stable in the gap (though the crossing (0/−1) lies only 0.05 eV inside the conduction band).", "Counting from the valence-band top, the study from r²SCAN's energies, in HSE06's gap of 2.1 eV, has (+2/0) at 0.49 eV. That puts (+2/0) 1.64 eV below HSE06's conduction-band bottom.", "At a charge of +2, its nearest Ga (at first 2.33 Å away) moves about 0.5 Å outwards, and its 3 nearest Cd (at first 2.54 Å away) move about 0.35 Å outwards. At a charge of 0, its nearest Ga (at first 2.33 Å away) moves about 0.2 Å outwards, and its 3 nearest Cd (at first 2.54 Å away) move about 0.55 Å inwards."]}, "run_times": {"this_property": ["Our DFT code, r²SCAN DFPT permittivity and Born charges with their ground state (4 atoms, 196 k-points, 784-point k-mesh for the density and further k-points of its own for the field's response): 74 s on 4 vCPUs (AMD EPYC).", "Our DFT code, RPA@r²SCAN dielectric matrix at one q-point with its ground state (4 atoms, 4 k-points, 808 empty bands, 150 eV screening cutoff): 9 s on 4 vCPUs (AMD EPYC).", "Our DFT code, DD-RSH-CAM single point (4 atoms, 108 k-points): 15 s on 16 vCPUs (AMD EPYC).", "Our DFT code, r²SCAN single point (4 atoms, 108 k-points): 5 s on 4 vCPUs (AMD EPYC).", "Our DFT code, HSE06 single point (4 atoms, 108 k-points): 11 s on 16 vCPUs (AMD EPYC).", "Our DFT code, r²SCAN single point with band energies (4 atoms, 256 k-points, bands at 4 k-points): 8 s on 4 vCPUs (AMD EPYC).", "Our DFT code, r²SCAN DFPT Γ-point phonons, permittivity and Born charges with their ground state (4 atoms, 196 k-points, 784-point k-mesh for the density and further k-points of its own for the field's response): 95 s on 4 vCPUs (AMD EPYC).", "pydefect, finite-size charge corrections, 27 runs: 2 to 3 s each on 4 vCPUs (AMD EPYC), summing to 68 s.", "Its runs, timed or not, include those on the perfect crystal, and the semilocal search for the defect's structures."]}}